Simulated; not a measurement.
{"formula": "Pt2GaGe", "space_group": "P2_1/m", "property": "electric field gradients and quadrupole couplings", "method": {"name": "r²SCAN", "program": "dft", "known_error": "These runs use's own PAW data, which differ from the ground state's."}, "notes": ["The gradients are for atoms at rest. Vzz is the tensor's principal value of largest size. A coupling is the size of eQVzz/h, for the isotope's tabulated quadrupole moment Q (Stone, IAEA, INDC(NDS)-0833, 2021). A site's number counts its element's sites in the structure's order.", "Spin–orbit coupling is left out, which can move the gradients at and beside Pt. In our tests it moved some heavy elements' by next to nothing, and Bi's in Bi₂Se₃ by over half."], "caution": "Some of these results are doubtful; see the notes after them.", "structure": {"cell": {"a": 5.565, "b": 3.694, "c": 6.302, "beta": 90.49}, "sites": [["Pt", "2e", 0.0031, 0.25, 0.198], ["Pt", "2e", 0.5027, 0.25, 0.2977], ["Ga", "2e", 0.1851, 0.25, 0.5807], ["Ge", "2e", 0.6905, 0.25, 0.915]], "relaxed_in": "r²SCAN", "starting_structure": "a guess, made by putting other elements into another crystal's structure, and relaxing or resizing it with learned potentials"}, "values": {"sites": {"Pt1": {"Vzz_1e21_V_per_m2": 13.1, "asymmetry": 0.2, "Vzz_axis": "along b"}, "Pt2": {"Vzz_1e21_V_per_m2": 13.8, "asymmetry": 0.62, "Vzz_axis": "along b"}, "Ga": {"Vzz_1e21_V_per_m2": -4.26, "asymmetry": 0.83, "isotope": "69Ga", "quadrupole_coupling_size_MHz": 17.6, "highest_NQR_line_MHz": 9.77}, "Ge": {"Vzz_1e21_V_per_m2": -7.59, "asymmetry": 0.77, "isotope": "73Ge", "quadrupole_coupling_size_MHz": 36.0, "highest_NQR_line_MHz": 5.7}}}, "ground_state": {"method": "r²SCAN", "program": "dft", "energy_above_hull_meV_per_atom": 0, "magnetic_order": "none"}, "notes_on_the_results": {"notes": ["By Löwdin's projections in the DFT code, Pt1's d orbitals hold 8.97 electrons, and dxy + dx²−y² − (dxz + dyz)/2 − dz² is −0.07, with z along the axis of Vzz; Pt2's d orbitals hold 8.95 electrons, and dxy + dx²−y² − (dxz + dyz)/2 − dz² is −0.03, with z along the axis of Vzz. These counts move charge from anions to cations, so they compare only between sites with like neighbours, and to about 0.03 electron. A positive imbalance makes Vzz more positive, but uneven p orbitals, which aren't counted, often outweigh it.", "The gradient at Pt1 and Pt2 is what is left of large parts that cancel.", "At Ga and Ge, a coarser mesh of k-points may change the gradient by up to a quarter, or by 0.04 × 10²¹ V/m² where it is small.", "We haven't compared a gradient at Pt1 and Pt2 with measurement, so the known error doesn't cover it.", "Where the asymmetry is near 1, Vzz's sign and axis say little."]}, "run_times": {"this_property": ["r²SCAN single point with electric field gradients (8 atoms, 3,060 k-points): 58 s on 16 vCPUs (Intel Xeon).", "r²SCAN single point with electric field gradients on a coarser k-mesh as a check (8 atoms, 1,344 k-points): 96 s on 4 vCPUs (Intel Xeon).", "r²SCAN single point (8 atoms, 700 k-points): 19 s on 16 vCPUs (AMD EPYC).", "Together these used 27 vCPU-minutes."]}}